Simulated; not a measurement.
{"formula": "Na2Sc2NpSe6", "space_group": "C2/m", "property": "band gap", "method": {"name": "HSE06, without phonons or spin–orbit coupling", "program": "our DFT code", "known_error": "We have no test on such magnets, and in our tests on four magnetic dioxides of actinides HSE06 missed the measured gap by 0.3 eV on average."}, "notes": ["Whether the gap is direct is judged in the zone of the magnetic cell, which is twice as large as the crystal's primitive cell and folds its bands.", "HSE06 with spin–orbit coupling isn't set up here for magnets.", "Spin–orbit coupling, which is left out, splits a partly filled f shell, and may change this gap markedly.", "The remaining notes are on the crystal's structure and ground state.", "A partly filled 5f shell has several states in r²SCAN, and a calculation can end in one that is up to 0.1 eV per atom above the lowest, with another gap and another ranking of the magnetic orders.", "The ground state's moments on neptunium are the spins alone, without the orbital moments that spin–orbit coupling brings. The real moments on neptunium, and their order, may be quite different, or they may vanish.", "r²SCAN puts the filled 5f levels of neptunium too high and the empty ones too low, so the real gap may be much wider than r²SCAN's.", "r²SCAN+rVV10 can choose the wrong magnetic order, or give one to a crystal that really has none."], "caution": "Some of these results are doubtful; see the notes after them.", "structure": {"cell": {"a": 6.839, "b": 11.917, "c": 7.24, "beta": 108.26}, "sites": [["Na", "4g", 0, 0.1646, 0], ["Sc", "4h", 0, 0.333, 0.5], ["Np", "2c", 0, 0, 0.5], ["Se", "4i", 0.2701, 0, 0.2765], ["Se", "8j", 0.2446, 0.1716, 0.7231]], "relaxed_in": "r²SCAN+rVV10", "starting_structure": "a calculated one from the Alexandria database"}, "values": {"band_gap_eV": 2.27, "gap_type": "indirect", "least_direct_gap_eV": 2.41, "band_gap_with_spin_orbit_eV": null}, "ground_state": {"method": "r²SCAN+rVV10", "program": "our DFT code", "energy_above_hull_meV_per_atom": 31, "band_gap_eV": 1.39, "magnetic_order": "antiferromagnetic"}, "repeats": [{"of": "relaxation and ground state", "report": ["Where the record gives no value, any figure that this repeat has for it isn't a value either.", "VASP relaxed Na₂Sc₂NpSe₆ again in r²SCAN+rVV10, from our DFT code's structure but with its own starting spins, with VASP's own PAW files and energies of the elements. Our DFT code's values are in brackets.", "It has space group C2/m, with a = 6.837 Å (6.839 Å), b = 11.913 Å (11.917 Å), c = 7.227 Å (7.240 Å), β = 108.27° (108.26°), and no atom shifted by more than 0.005 Å within the cell.", "Formation energy: −1.774 eV per atom (−1.761).", "Volume: 25.41 Å³ per atom (25.47).", "Gap in r²SCAN+rVV10: 1.23 eV (1.39).", "Net moment: 3.00 μB per formula unit (0.00).", "Largest site moment: 3.02 μB (3.04).", "Magnetism: undecided, since the lowest states are too close to rank with confidence. One has opposed spins and no net moment, and the results here are for another, which is ferromagnetic, with a net moment of 3.00 μB per formula unit (μ₀M = 0.125 T). The moments within atomic spheres, whose radii are about 0.4 of each atom's shortest bond and so grow with it, are Np 3.02, Se1 −0.04, Se2 −0.03 μB.", "No state is clearly lower than this one, of those found from seven collinear starts. On the structure relaxed from parallel spins, rougher runs with fewer k-points give the states these energies in meV per Np, by the share of Np–Np pairs that are opposed: none at 6.86 Å and half at 7.22 Å, −0.9; parallel, 0; none at 6.86 Å and all at 7.22 Å, +2.6; 2/3 at 6.86 Å and none at 7.22 Å, +229. With each relaxed and with the full k-points, the best other state lies 0.3 meV per Np lower. That is within these runs' error, and here parallel spins are shown. The list leaves out further states, from +229 up.", "The gap in HSE06 hasn't been repeated, since VASP can't start from the orbitals that the ground state's state needed."], "run_times": {"this_calculation": ["The learned potential PET-OMat, finite-difference Hessian to precondition DFT's relaxation, 4 runs: from 8 s to 13 s (both of those: 11 atoms) on 4 vCPUs (AMD EPYC), summing to 42 s."]}}], "notes_on_the_results": {"notes": ["HSE06's state is the lower of two that were found with the d or f orbitals filled differently, by 5 meV per atom."]}, "run_times": {"this_property": ["Our DFT code, HSE06 single point with band energies, 2 runs (22 atoms, 12 k-points, bands at 7 k-points, spin-polarised): 19 to 21 min each on 16 vCPUs (Intel Xeon).", "Our DFT code, PBEsol+U single point, 2 runs (22 atoms, 6 k-points, spin-polarised): 20 s to 3.6 min each on 4 vCPUs (Intel Xeon).", "Our DFT code, PBEsol+U search for the lowest filling of the orbitals (22 atoms, 6 k-points, spin-polarised, light settings): 2.5 min on 4 vCPUs (Intel Xeon).", "Together these used 11 vCPU-hours."]}}